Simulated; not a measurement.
{"formula": "ScVPt2Sn2", "space_group": "Pmn2_1", "property": "Mössbauer parameters", "of": {"nucleus": "119Sn"}, "method": {"name": "r²SCAN", "program": "dft", "known_error": "In our tests its isomer shifts missed 27 measured ones by 0.12 mm/s on average, and its splittings were typically a quarter off, and too large for tin(II)."}, "notes": ["The parameters are for atoms at rest. Velocities are for the γ ray of 23.87 keV. The splitting has the sign of eQVzz, for the excited level's tabulated quadrupole moment Q of −132 mb (Stone, IAEA, INDC(NDS)-0833, 2021). A site's number counts its element's sites in the structure's order.", "The hyperfine field rests on the calculated magnetic order, leaves out its orbital and dipolar parts, and isn't given as a value. At Sb in Pd₂MnSb it was 15% too large (Phys. Rev. C 13, OSTI 7362589).", "The isomer shift is against CaSnO₃ or SnO₂, from the density at the nucleus by a straight line that is fitted to the measured shifts of 27 sites. How well it ranks similar crystals hasn't been tested.", "Spin–orbit coupling is left out, which can move the gradients at and beside Pt and Sn. In our tests it moved some heavy elements' by next to nothing, and Bi's in Bi₂Se₃ by over half.", "The gradients are those of the magnetic state, whose order, uneven filling of the orbitals or slight distortion can give a site a gradient or an asymmetry that the structure's symmetry forbids.", "The remaining notes are on the crystal's structure and ground state.", "In an intermetallic compound, boride, carbide or silicide of a transition metal, the gap in r²SCAN can be too wide as well as too narrow.", "r²SCAN can choose the wrong magnetic order, or give one to a crystal that really has none."], "caution": "The crystal's structure or ground state is in some doubt; see the notes after the results.", "values": {"sites": {"Sn1": {"isomer_shift_mm_per_s": 1.55, "quadrupole_splitting_mm_per_s": 0.2, "Vzz_1e21_V_per_m2": -2.24, "asymmetry": 0.57, "Vzz_axis": "at 67° to its shortest bond (to Pt)", "contact_hyperfine_field_T": null}, "Sn2": {"isomer_shift_mm_per_s": 1.51, "quadrupole_splitting_mm_per_s": -0.17, "Vzz_1e21_V_per_m2": 2.0, "asymmetry": 0.26, "Vzz_axis": "at 34° to its shortest bond (to Pt)", "contact_hyperfine_field_T": null}}, "mean_isomer_shift_mm_per_s": 1.53}, "structure": {"cell": {"a": 4.424, "b": 8.802, "c": 6.247}, "sites": [["Sc", "2a", 0, 0.1239, 0], ["V", "2a", 0, 0.625, 0.0097], ["Pt", "2a", 0, 0.3842, 0.2646], ["Pt", "2a", 0, 0.8624, 0.2436], ["Sn", "2a", 0, 0.1262, 0.4949], ["Sn", "2a", 0, 0.624, 0.5198]], "relaxed_in": "r²SCAN", "starting_structure": "a calculated one from the Open Quantum Materials Database"}, "ground_state": {"method": "r²SCAN", "program": "dft", "energy_above_hull_meV_per_atom": 0, "magnetic_order": "antiferromagnetic"}, "notes_on_the_results": {"notes": ["At Sn1 the calculation gives a contact hyperfine field of size 13.5 T.", "At Sn2 the calculation gives a contact hyperfine field of size 13.1 T.", "By Löwdin's projections, Sn1's valence shell holds 1.45 s and 3.15 p electrons, of which the p orbital along the axis of Vzz holds 1.07 electrons, and the two across it 1.04 each on average; Sn2's valence shell holds 1.45 s and 3.10 p electrons, of which the p orbital along the axis of Vzz holds 1.01 electrons, and the two across it 1.04 each on average. These counts move charge from anions to cations, so they compare only between sites with like neighbours, and to about 0.03 electron. In our tests an imbalance of under 0.2 electron followed the gradient poorly. In a few test crystals an s electron was worth about +3.6 mm/s of shift, and a p electron −0.4.", "The remaining notes are on the crystal's structure and ground state.", "In its magnetic order, a distortion shifts atoms by up to 0.01 Å, which is averaged out in the structure that is given.", "The ground state's band edges weren't searched for again with spin–orbit coupling, so its gap with that may be too wide."]}, "run_times": {"this_property": ["r²SCAN single point with electric field gradients (24 atoms, 72 k-points, spin-polarised): 1.8 min on 16 vCPUs (AMD EPYC).", "r²SCAN single point (24 atoms, 72 k-points, spin-polarised): 1.9 min on 16 vCPUs (AMD EPYC).", "Together these used 59 vCPU-minutes."]}}